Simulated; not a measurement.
{"formula": "NaPb2OsO6", "space_group": "P2_1/c", "property": "Mössbauer parameters", "of": {"nucleus": "189Os"}, "method": {"name": "r²SCAN", "program": "dft", "known_error": "These runs use the DFT code's usual PAW data, as the ground state did."}, "notes": ["The parameters are for atoms at rest. Velocities are for the γ ray of 36.2 keV. The coupling is eQVzz, for the ground level's tabulated quadrupole moment Q of +860 mb (Stone, IAEA, INDC(NDS)-0833, 2021).", "The hyperfine field rests on the calculated magnetic order, leaves out its orbital and dipolar parts, which can be as large, and isn't given as a value. It has hardly been tested at this nucleus, and may be several times off.", "The isomer shift is against a source of ¹⁸⁹Ir, from the density at the nucleus by a straight line that is fitted to the measured shifts of 5 sites. So few sites, none of them in an alloy, make the known error itself unsure, and three of them are complex ions, which we calculated in salts of our own choice. We haven't compared this nucleus's calculated couplings with measured ones.", "Spin–orbit coupling is left out, which can move the gradients at and beside Pb and Os. In our tests it moved some heavy elements' by next to nothing, and Bi's in Bi₂Se₃ by over half.", "The gradients are those of the magnetic state, whose order, uneven filling of the orbitals or slight distortion can give a site a gradient or an asymmetry that the structure's symmetry forbids.", "The gradient at Os depends on how its open d shell is filled, which spin–orbit coupling, left out here, can change. In our tests on four salts of Fe with nearly degenerate d orbitals, the splittings were mostly 1.6 to 3 times too large.", "Where the asymmetry is near 1, the signs and Vzz's axis say little.", "The remaining notes are on the crystal's structure and ground state.", "Without a U, r²SCAN can turn an insulating oxide or halide with moments into a metal.", "The magnetic orders were compared without spin–orbit coupling, which is strong on Os, and can change which is lowest.", "r²SCAN can give a metal moments that are too large, or that the real one lacks, and can choose the wrong order."], "structure": {"cell": {"a": 5.629, "b": 5.953, "c": 9.807, "beta": 123.88}, "sites": [["Na", "2a", 0, 0, 0], ["Pb", "4e", 0.2325, 0.0503, 0.7391], ["Os", "2d", 0.5, 0, 0.5], ["O", "4e", 0.184, 0.1696, 0.4657], ["O", "4e", 0.2767, 0.7392, 0.4425], ["O", "4e", 0.3706, 0.0463, 0.2765]], "relaxed_in": "r²SCAN", "starting_structure": "a calculated one from the Alexandria database"}, "values": {"sites": {"Os": {"isomer_shift_mm_per_s": -1.49, "quadrupole_coupling_mm_per_s": -3.27, "Vzz_1e21_V_per_m2": -4.59, "asymmetry": 0.94, "Vzz_axis": "at 47° to its shortest bond (to O)", "contact_hyperfine_field_T": null}}}, "ground_state": {"method": "r²SCAN", "program": "dft", "energy_above_hull_meV_per_atom": 0, "magnetic_order": "ferromagnetic"}, "notes_on_the_results": {"notes": ["At Os the calculation gives a contact hyperfine field of −44.2 T, counted as positive along the crystal's net spin moment.", "By Löwdin's projections in the DFT code, Os's d orbitals hold 5.54 electrons, and dxy + dx²−y² − (dxz + dyz)/2 − dz² is 0.00, with z along the axis of Vzz. These counts move charge from anions to cations, so they compare only between sites with like neighbours, and to about 0.03 electron. A positive imbalance makes Vzz more positive, but uneven p orbitals, which aren't counted, often outweigh it."]}, "run_times": {"this_property": ["r²SCAN single point with electric field gradients (20 atoms, 672 k-points, spin-polarised): 69 s on 16 vCPUs (Intel Xeon).", "r²SCAN single point with electric field gradients on a coarser k-mesh as a check (20 atoms, 336 k-points, spin-polarised): 58 s on 16 vCPUs (Intel Xeon).", "r²SCAN single point (20 atoms, 400 k-points, spin-polarised): 2.5 min on 16 vCPUs (Intel Xeon).", "Together these used 74 vCPU-minutes."]}}